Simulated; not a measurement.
{"formula": "HfFeGe", "space_group": "I4/mmm", "property": "plasma frequency and Fermi velocity", "method": {"name": "r²SCAN", "program": "The DFT code and BoltzTraP2 26.3.1", "known_error": "In our tests on 28 metals, its plasma frequencies missed the measured ones by 13% in the median and were mostly too high, most of all in the magnets Fe and FeSn, at 1.7 and 2.6 times the measured."}, "notes": ["BoltzTraP2 interpolated the bands from 212 irreducible k-points. The sums over the Fermi surface are at 300 K, without spin–orbit coupling. The plasma frequency is Drude's, unscreened. All electrons are taken to have one mean free path λ, which isn't calculated. Correlations that make electrons heavier are left out.", "These are the figures of the magnetic order that is given, and can change much with that order.", "The remaining notes are on the crystal's structure and ground state.", "r²SCAN puts the magnetic metals Cr, Fe and Co too low in energy beside many of their compounds, so one that has been made can seem unstable, most of all where that element is among its competing phases.", "r²SCAN can give a metal moments that are too large, or that the real one lacks, and can choose the wrong order."], "caution": "The crystal's structure or ground state is in some doubt; see the notes after the results.", "values": {"plasma_frequency_eV": 3.85, "rms_fermi_velocity_1e5_m_per_s": 4.37, "resistivity_times_mean_free_path_1e-16_ohm_m2": 15.5, "lowest_plasma_frequency_eV": 3.76, "highest_plasma_frequency_eV": 4.03, "resistivity_times_mean_free_path_along_best_axis_1e-16_ohm_m2": 14.7, "resistivity_times_mean_free_path_along_worst_axis_1e-16_ohm_m2": 16.0, "spin_polarisation_of_current_percent": 36}, "structure": {"cell": {"a": 3.734, "c": 13.752}, "sites": [["Hf", "4e", 0, 0, 0.1716], ["Fe", "4c", 0, 0.5, 0], ["Ge", "4e", 0, 0, 0.3737]], "relaxed_in": "r²SCAN", "starting_structure": "a calculated one from the Alexandria database"}, "ground_state": {"method": "r²SCAN", "program": "dft", "energy_above_hull_meV_per_atom": 9, "magnetic_order": "ferromagnetic"}, "notes_on_the_results": {"notes": ["The plasma frequency is 3.76 eV in the ab plane and 4.03 along c, with a root mean square of 3.85.", "The resistivity times λ is 16.0 × 10⁻¹⁶ Ω m² in the ab plane and 14.7 along c, with a harmonic mean of 15.5.", "The mean plasma frequency is 3.17 eV for the majority spin and 2.18 eV for the minority spin, which add in squares. In these sums the two spins have 0.22 and 0.25 states per eV and atom, with root-mean-square velocities of 5.24 and 3.41 × 10⁵ m/s. With one relaxation time, the current's spin polarisation is 36%, in favour of the majority spin.", "The remaining notes are on the crystal's structure and ground state.", "The crystal lies 9 meV per atom above another structure of this formula, one from our own calculations in space group Pnma."]}, "run_times": {"this_property": ["r²SCAN single point with band energies, 3 runs (6 atoms, 1,024 k-points, spin-polarised): from 14 s (bands at 87 k-points) to 24 s (bands at 212 k-points) on 16 vCPUs, summing to 53 s.", "BoltzTraP2, band interpolation and Boltzmann transport, 2 runs (6 atoms, 9 bands): 7 s (87 irreducible k-points) and 8 s (212 irreducible k-points) on 4 vCPUs (AMD EPYC).", "Together these used 15 vCPU-minutes."]}}